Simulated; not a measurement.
{"formula": "CuGa2AsTe2", "space_group": "I-4m2", "property": "spin–orbit splittings at the band edges", "method": {"name": "r²SCAN with spin–orbit coupling", "program": "dft", "known_error": "In our tests on 11 semiconductors with no atom heavier than tellurium, r²SCAN's split-off energies were typically 5% under the measured ones (in Carrier and Wei, arXiv:cond-mat/0403409), while its gaps are usually too narrow, and its spin splittings have had only one test against measurement (Sakano et al., arXiv:1205.3005)."}, "notes": ["The bands, and so the gap, were made self-consistent with spin–orbit coupling, with no atom moved.", "The remaining notes are on the crystal's structure and ground state.", "The ground state's two gaps alone don't show whether spin–orbit coupling has inverted the bands.", "r²SCAN+rVV10 puts Cu's and Ag's filled d levels too high, so such a compound's gap is typically 0.6 to 1.1 eV too narrow, and can close.", "With spin–orbit coupling a gap in r²SCAN+rVV10 is usually too narrow, unless the bands are inverted, so it needn't be nearer the real one than the gap without."], "caution": "Some of these results are doubtful; see the notes after them.", "structure": {"cell": {"a": 4.14, "c": 17.763}, "sites": [["Cu", "2a", 0, 0, 0], ["Ga", "4e", 0, 0, 0.3266], ["As", "2c", 0, 0.5, 0.25], ["Te", "4f", 0, 0.5, 0.582]], "relaxed_in": "r²SCAN+rVV10", "starting_structure": "a calculated one, made by putting other elements into a structure from the Materials Project or the Crystallography Open Database and relaxing it with the learned potential PET-OMat"}, "values": {"r²SCAN_gap_without_the_coupling_eV": 0.42, "r²SCAN_gap_with_the_coupling_eV": 0.27, "valence_top_at": "Γ", "conduction_bottom_at": "Γ", "valence_split_off_energy_eV": 0.46, "valence_spin_splitting_meV": 2, "valence_spin_splitting_coefficient_α_eV_Å": 0.44, "conduction_spin_splitting_meV": 0, "conduction_spin_splitting_coefficient_α_eV_Å": 0.17}, "ground_state": {"method": "r²SCAN+rVV10", "program": "dft", "energy_above_hull_meV_per_atom": 17, "magnetic_order": "none"}, "notes_on_the_results": {"notes": ["In so narrow a gap the coupling may have inverted the bands, which this calculation doesn't check.", "r²SCAN's gap with the coupling, 0.27 eV, is well under HSE06's with spin–orbit coupling, 0.75, which can make the spin splittings many times too large.", "Without the coupling, the valence edge at Γ has three levels within 233 meV. With it, the second pair of levels there lies 112 meV lower than the first, and the third 557 meV lower. That fits one threefold level which the crystal field has split, with a split-off energy of 456 meV, though the levels' orbitals weren't examined.", "Without the coupling, the conduction edge isn't a threefold level that lies clear of the other bands, so it gets no split-off energy.", "Spins at the valence edge: the band's two branches lie 2.4 meV apart. Near Γ they part by 2αk, with a linear coefficient α of 0.44 eV Å across [0 0 1] and next to nothing along it. The two branches carry next to no spin.", "Spins at the conduction edge: the band's two branches lie within 1 meV of each other. Near Γ they part by 2αk, with a linear coefficient α of 0.17 eV Å across [0 0 1] and next to nothing along it. The spins turn the opposite way to k as k goes round the point, in Dresselhaus's pattern. Their component along any one axis makes up at most 50% of their squared length, with each direction of k weighted by its splitting squared."]}, "run_times": {"this_property": ["r²SCAN single point, 2 runs (6 atoms): 8 s (64 k-points) and 8 s (243 k-points) on 4 vCPUs.", "r²SCAN single point with band energies, 2 runs (6 atoms, 144 k-points): 12 s (bands at 13 k-points) and 16 s (bands at 87 k-points) on 4 vCPUs.", "r²SCAN+SOC single point with band energies (6 atoms, 100 k-points, with a search for the band edges): 89 s on 16 vCPUs (AMD EPYC).", "Together these used 27 vCPU-minutes."]}}